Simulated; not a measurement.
{"formula": "Cu2Ga2SeS3", "space_group": "C2", "property": "point defect", "of": {"defect": "F on Se's site"}, "method": {"name": "HSE06 supercell at one k-point, with the atoms held where r²SCAN left them after a search in PBEsol, and corrected for its size", "program": "VASP 6.6.1, with our DFT code for the band gap and the permittivities, and pydefect 0.10.1 for the correction", "known_error": "Twenty donors' levels were 0.13 eV from measured ones on average, but the eight deeper than 0.1 eV were 0.3 off and the worst 1.2."}, "notes": ["Charges from +1 to −3 were calculated, in a supercell of 48 atoms whose images lie 10.0 Å apart. There, at one mean-value k-point, away from Γ, VASP relaxed 19 defect structures with PBEsol, and then, with r²SCAN, the best at each charge that the defect held. A relaxation stops, often at its first step in the second functional, once it is predicted to gain under 4 meV more in the first or 8 meV in the second, and that gain is counted. One that runs out of steps may have up to 50 meV left. The size correction (after Kumagai and Oba) uses a static permittivity of 9.9 to 10.7 by axis.", "Only the nearest neighbours are listed, so longer bonds may be left out.", "The remaining notes are on the crystal's structure and ground state.", "r²SCAN puts Cu's and Ag's filled d levels too high, so such a compound's gap is typically 0.6 to 1.1 eV too narrow, and can close."], "values": {"host_band_gap_eV": 1.93, "stable_charges": [1, -1], "transition_levels": [{"charges": "+1/-1", "above_valence_band_eV": 1.38, "below_conduction_band_eV": 0.56}]}, "structure": {"cell": {"a": 11.926, "b": 5.38, "c": 5.397, "beta": 116.67}, "sites": [["Cu", "4c", 0.1324, 0, 0.8679], ["Ga", "4c", 0.1267, 0.4804, 0.3825], ["Se", "2a", 0, 0.7444, 0], ["S", "2b", 0, 0.2353, 0.5], ["S", "4c", 0.2498, 0.2355, 0.2522]], "relaxed_in": "r²SCAN", "starting_structure": "a calculated one from the Open Quantum Materials Database"}, "ground_state": {"method": "r²SCAN", "program": "our DFT code", "energy_above_hull_meV_per_atom": 5, "magnetic_order": "none"}, "notes_on_the_results": {"notes": ["VASP then ran HSE06 on four of the defect's structures and on the perfect cell, with the atoms held. Those are the states that were stable in r²SCAN or might become so, and the hybrid hasn't tested any other charge. The valence-band top is the perfect cell's highest level, moved by r²SCAN's step from its k-point to the true top, and the gap of 1.9 eV is HSE06's by our DFT code.", "As the Fermi level rises through the gap, the defect's charge goes from +1 to −1. (+1/−1) lies 1.38 eV above the valence-band top and 0.56 eV below the conduction-band bottom. It takes more than one electron at once (negative U), and there the charge 0 lies 0.25 eV higher.", "Counting from the valence-band top, the study from r²SCAN's energies, in the same gap, has (+1/−1) at 1.33 eV.", "At a charge of +1, it has 2 Ga at 1.99 Å, where Se had 2 Ga at 2.40 Å and 2 Cu at 2.43 Å (of which 2 Cu are now 3.40 Å away), and lies 0.8 Å off the site. At a charge of −1, it has 1 Ga at 1.96 Å and 2 Cu at 2.30 to 2.33 Å, where Se had 2 Ga at 2.40 Å and 2 Cu at 2.43 Å (of which 1 Ga is now 2.94 Å away), and lies 0.9 Å off the site, and 2 Ga atoms have moved 0.6 to 0.7 Å towards the defect's site."]}, "run_times": {"this_property": ["Our DFT code, r²SCAN single point (8 atoms, 60 k-points): 6 s on 4 vCPUs (AMD EPYC).", "Our DFT code, HSE06 single point (8 atoms, 5×5×5 k-mesh): 72 s on 16 vCPUs (AMD EPYC).", "Our DFT code, r²SCAN single point with band energies (8 atoms, 128 k-points, bands at 4 k-points): 9 s on 4 vCPUs (AMD EPYC).", "Our DFT code, r²SCAN DFPT Γ-point phonons, permittivity and Born charges with their ground state (8 atoms, 128 k-points, 432-point k-mesh for the density and further k-points of its own for the field's response): 2.0 min on 16 vCPUs (AMD EPYC).", "pydefect, finite-size charge corrections, 25 runs: 2 to 3 s each on 4 vCPUs (AMD EPYC), summing to 54 s.", "Its runs, timed or not, include those on the perfect crystal, and the semilocal search for the defect's structures."]}}